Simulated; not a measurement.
{"formula": "KPb2", "space_group": "P6_3/mmc", "property": "electric field gradients and quadrupole couplings", "method": {"name": "r²SCAN", "program": "dft", "known_error": "In our tests on 74 crystals, 83 quadrupole couplings of various elements lay typically 10% from the measured ones, and within 25% four times in five, though small ones can be far off."}, "notes": ["The gradients are for atoms at rest. Vzz is the tensor's principal value of largest size. A coupling is the size of eQVzz/h, for the isotope's tabulated quadrupole moment Q (Stone, IAEA, INDC(NDS)-0833, 2021). A site's number counts its element's sites in the structure's order.", "Spin–orbit coupling is left out, which can move the gradients at and beside Pb. In our tests it moved some heavy elements' by next to nothing, and Bi's in Bi₂Se₃ by over half.", "We haven't compared a gradient at Pb1 and Pb2 with measurement, so the known error doesn't cover it."], "structure": {"cell": {"a": 6.714, "c": 10.832}, "sites": [["K", "4f", "1/3", "2/3", 0.0651], ["Pb", "2a", 0, 0, 0], ["Pb", "6h", 0.8332, 0.6664, 0.25]], "relaxed_in": "r²SCAN", "starting_structure": "a measured one from the Crystallography Open Database"}, "values": {"sites": {"K": {"Vzz_1e21_V_per_m2": -0.02}, "Pb1": {"Vzz_1e21_V_per_m2": 10.5, "asymmetry": 0.0}, "Pb2": {"Vzz_1e21_V_per_m2": 16.7, "asymmetry": 0.28}}}, "ground_state": {"method": "r²SCAN", "program": "dft", "energy_above_hull_meV_per_atom": 13, "magnetic_order": "none"}, "notes_on_the_results": {"notes": ["At Pb1 and Pb2, a coarser mesh of k-points may change the gradient by up to a quarter, or by 0.04 × 10²¹ V/m² where it is small.", "At K the asymmetry comes out as 0.00, with Vzz along c, and 39K's coupling and highest NQR line as 0.035 and 0.018 MHz. Only Vzz is given as a value, and it shows only that the gradient is near zero, since in a metal so small a one may be mostly the k-mesh's noise."]}, "run_times": {"this_property": ["r²SCAN single point with electric field gradients (12 atoms, 600 k-points): 10 s on 16 vCPUs (AMD EPYC).", "r²SCAN single point with electric field gradients (12 atoms, 320 k-points): 16 s on 4 vCPUs (AMD EPYC).", "Together these used 3.7 vCPU-minutes."]}}